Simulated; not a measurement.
{"formula": "GaN", "crystal": "GaN", "space_group": "P6_3mc", "property": "how much a point defect lowers the lattice thermal conductivity", "of": {"defect": "O on N's site", "site": "2b (0.3333, 0.6667, 0.3768)", "charge": 1, "unpaired_electrons": 0, "guest's_distance_from_that_site_in_r²SCAN_Å": 0.0, "masses_amu": {"O": 16.0, "N": 14.0}, "1e20_per_cm3_as_percent_of_the_atoms": 0.11}, "series": ["Defects on N's site in GaN, at a charge of +1, as scatterers of heat", "O on N's site in GaN, at each charge, as a scatterer of heat", "O on N's site in different crystals, at a charge of +1, as a scatterer of heat"], "method": {"programs": "VASP 6.6.1 for the forces, phono3py 4.13 for three-phonon scattering and the Boltzmann equation, FourPhonon 1.3 for four-phonon scattering, and our own scripts for the sum over the three lowest branches, isotope scattering (by Tamura's formula), relaxations, force constants and T-matrix", "steps": ["The defect's spin and starting structure were taken from a separate search of ours in VASP, among several structures. By that search's energies in r²SCAN, set against HSE06's band edges, this is its stable charge for Fermi levels from 0 to 3.19 eV above the valence-band top, in a gap of 3.21 eV.", "It was relaxed in r²SCAN in supercells of 72 and 192 sites, and from r²SCAN's structure in HSE06 and in PBEsol in 72, each at that method's own lattice constants, in a uniform background charge. Since one k-point can distort a defect in the small supercell, r²SCAN relaxed it there with 3 symmetric ones, and the force that one alone then leaves was taken out of the other two methods' relaxations. Its distances and stretching constants are given for the large supercell in r²SCAN, and for the small one in the other two.", "In each of those, force constants were calculated for the guest and its first neighbours, and for any far-moved or spin-bearing atoms and their neighbours, by moves of ±0.02 Å, with symmetry used for equivalent atoms. In r²SCAN's small supercell that was done for the nearest 18 atoms, out to about the second neighbours, and every method takes the outer ones' part from there. HSE06 and PBEsol take the change from the small supercell to the large one from r²SCAN. Further out, to about 9 Å, the change in the force constants comes from the defect's strain and the pure crystal's third-order constants.", "Each phonon's rate of scattering is the T-matrix's, which holds to all orders for one defect in an endless crystal (after Mingo and others, 2010). It's averaged over the defect's orientations, multiplied by the concentration, and added to the phonon's other rates. A rate that is given for a frequency is a weighted mean over the phonons within about 12% of it, each scaled to it as the fourth power (or within about 20% and as the square, for the pure crystal's). So near a sharp resonance it can be far from the rate at that very frequency. Mass and bonds interfere, so their separate parts don't add up to the whole. A resonance here is a frequency at which one scattering channel's phase shift rises through an odd multiple of π/2, where that channel scatters as strongly as it can. It may be sharp or very broad, and is counted only if the shift goes on by at least 0.1π before it falls back. The shifts are found with the crystal's spectrum smoothed over about 0.2% of its highest frequency, so a resonance that needs a sharper feature of that spectrum, such as a flat band's edge, isn't counted. In 200 tests on coarser grids of frequencies and wavevectors, 96% gave the same result within 3%. In the others the lowest resonance moved by up to 60%, or was found on only one grid.", "The pure crystal was relaxed in each method, at 0 K and with no thermal expansion. HSE06's was relaxed in r²SCAN with the hybrid's change in the forces and stress added, as found in a supercell of 72 atoms.", "Its harmonic force constants come from moving each atom by ±0.02 Å, in r²SCAN in a supercell of 192 atoms. HSE06's and PBEsol's are those, plus the method's own difference from r²SCAN in 72 atoms. Each supercell has one k-point, away from Γ, and a cutoff of 420 eV. The dipoles' long-range part has VASP's Born charges in PBEsol, and the electronic permittivity in r²SCAN from our DFT code. It's multiplied by 1.05 in HSE06 and 0.91 in PBEsol, as fitted to their distant force constants.", "Its third- and fourth-order constants were fitted to the forces in small, randomly shaken supercells, in r²SCAN and in PBEsol. HSE06 has no fit of its own. It takes r²SCAN's, with the third order multiplied by 0.99, the ratio of the two methods' cubic forces in one shaken supercell.", "The conductivity is the lattice's alone, with three-phonon, four-phonon and natural isotope scattering, and is a mean over directions unless one is named. Relaxation times were summed over a mesh of 10,935 wavevectors, except in the three lowest branches, which our own script summed over 6,000 distinct ones that crowd towards Γ. There the three- and four-phonon rates are interpolated, with the three-phonon ones near Γ calculated on meshes two and four times as fine. For longer waves than were calculated, both are taken to fall as the square of the frequency. What the full solution of the Boltzmann equation adds to the relaxation times' result was taken from a mesh of 2,025 wavevectors, and the tunnelling between branches was added."], "known_error": "This method missed our pass mark against measurements at 300 K. For 11 impurities that give few free carriers, r²SCAN's added thermal resistivity is typically off by a factor of 1.6, either way, where the mark was 1.5. The worst three are off by 2.5 to 3, and the conductivity itself typically by 22%. Of 21 pairs of their samples that differ clearly, 15 are in the right order. A twelfth impurity gave no result. It's much worse for dopants that give free carriers. For five in Si, 3C-SiC and GaN, the measured added resistivity is typically four times r²SCAN's, and can be far more, probably because the carriers' own scattering is left out. So these values aren't those of a crystal with that many free carriers. The change in the force constants is cut off beyond the nearest atoms, in every method alike. Against r²SCAN's own forces for a frozen sound wave, on ten dopants, that put the bonds' part of the scattering off by about 10% in the middle of the acoustic band, and by a typical factor of 1.5 (2.7 at worst) at the lowest frequencies tested, either way. Against published calculations of 12 defects, r²SCAN's added resistivity is within 40% for nine. For three shallow dopants it's about two to four times smaller than theirs, which we haven't explained."}, "results": {"r²SCAN": {"mean_conductivity_at_300_K_without_free_carriers_W_per_m_K": {"pure": 236, "1e17 per cm³": 236, "1e18 per cm³": 236, "1e19 per cm³": 230, "1e20 per cm³": 193, "1e21 per cm³": 113}, "defects_per_cm3_that_lower_it_by": {"a tenth": 4.4e+19, "half": 8.6e+20}, "with_1e20_defects_per_cm3": {"fall_at_300_K_percent": 18, "added_thermal_resistivity_at_300_K_m_K_per_kW": 0.96, "conductivity_at_300_K_with_part_of_the_scattering_W_per_m_K": {"the change of mass alone": 236, "the change of the bonds alone": 193}, "other_conductivities_W_per_m_K": {"across c, at 300 K": {"pure": 234, "with_defects": 192}, "along c, at 300 K": {"pure": 241, "with_defects": 194}, "at 200 K": {"pure": 388, "with_defects": 309}, "at 400 K": {"pure": 169, "with_defects": 142}, "at 600 K": {"pure": 106, "with_defects": 92.8}, "with boundaries that limit free paths to 20 nm, at 300 K": {"pure": 21.3, "with_defects": 19.3}, "with boundaries that limit free paths to 100 nm, at 300 K": {"pure": 61.5, "with_defects": 51.1}, "with boundaries that limit free paths to 1000 nm, at 300 K": {"pure": 147, "with_defects": 115}}, "below_which_half_of_the_heat_is_carried_by_relaxation_times_at_300_K": {"frequency_THz": {"pure": 3.5}, "free_path_nm": {"pure": 350}}, "mean_scattering_rates_of_phonons_at_300_K_per_ns": {"1 THz": {"by_the_defects": 0.0049, "by_their_mass_alone": 3.6e-05, "by_their_bonds_alone": 0.0048, "in_the_pure_crystal": 1.3}, "1.5 THz": {"by_the_defects": 0.028, "by_their_mass_alone": 0.00018, "by_their_bonds_alone": 0.028, "in_the_pure_crystal": 2.2}, "2 THz": {"by_the_defects": 0.1, "by_their_mass_alone": 0.00056, "by_their_bonds_alone": 0.1, "in_the_pure_crystal": 3.9}, "3 THz": {"by_the_defects": 0.83, "by_their_mass_alone": 0.0028, "by_their_bonds_alone": 0.82, "in_the_pure_crystal": 12}, "4 THz": {"by_the_defects": 7.6, "by_their_mass_alone": 0.011, "by_their_bonds_alone": 7.4, "in_the_pure_crystal": 30}, "6 THz": {"by_the_defects": 17, "by_their_mass_alone": 0.017, "by_their_bonds_alone": 17, "in_the_pure_crystal": 27}}}, "lowest_resonance": "none up to 8 THz, below which over 90% of the pure crystal's heat is carried", "the_guest's_neighbours": [{"to": "3 Ga", "distance_Å": 2.03, "stretching_constant_eV_per_Å2": 2.5}, {"to": "1 Ga", "distance_Å": 2.05, "stretching_constant_eV_per_Å2": 2.3}], "N's_neighbours_in_the_pure_crystal": [{"to": "4 Ga", "distance_Å": 1.95, "stretching_constant_eV_per_Å2": 8.2}], "principal_stiffnesses_against_moving_that_atom_alone_eV_per_Å2": {"O": [11.1, 11.1, 11.2], "N in the pure crystal": [19.4, 19.4, 19.5]}}, "HSE06": {"mean_conductivity_at_300_K_without_free_carriers_W_per_m_K": {"pure": 234, "1e17 per cm³": 234, "1e18 per cm³": 234, "1e19 per cm³": 228, "1e20 per cm³": 190, "1e21 per cm³": 114}, "defects_per_cm3_that_lower_it_by": {"a tenth": 4.2e+19, "half": 8.9e+20}, "with_1e20_defects_per_cm3": {"fall_at_300_K_percent": 19, "added_thermal_resistivity_at_300_K_m_K_per_kW": 1.0, "conductivity_at_300_K_with_part_of_the_scattering_W_per_m_K": {"the change of mass alone": 234, "the change of the bonds alone": 190}, "other_conductivities_W_per_m_K": {"across c, at 300 K": {"pure": 235, "with_defects": 192}, "along c, at 300 K": {"pure": 234, "with_defects": 187}, "at 200 K": {"pure": 390, "with_defects": 308}, "at 400 K": {"pure": 167, "with_defects": 139}, "at 600 K": {"pure": 104, "with_defects": 90.7}, "with boundaries that limit free paths to 20 nm, at 300 K": {"pure": 21.5, "with_defects": 19.2}, "with boundaries that limit free paths to 100 nm, at 300 K": {"pure": 60.9, "with_defects": 49.6}, "with boundaries that limit free paths to 1000 nm, at 300 K": {"pure": 144, "with_defects": 110}}, "below_which_half_of_the_heat_is_carried_by_relaxation_times_at_300_K": {"frequency_THz": {"pure": 3.4}, "free_path_nm": {"pure": 370}}, "mean_scattering_rates_of_phonons_at_300_K_per_ns": {"1 THz": {"by_the_defects": 0.0045, "by_their_mass_alone": 3.4e-05, "by_their_bonds_alone": 0.0045, "in_the_pure_crystal": 1.2}, "1.5 THz": {"by_the_defects": 0.026, "by_their_mass_alone": 0.00017, "by_their_bonds_alone": 0.026, "in_the_pure_crystal": 2.1}, "2 THz": {"by_the_defects": 0.098, "by_their_mass_alone": 0.00053, "by_their_bonds_alone": 0.098, "in_the_pure_crystal": 3.9}, "3 THz": {"by_the_defects": 0.87, "by_their_mass_alone": 0.0026, "by_their_bonds_alone": 0.86, "in_the_pure_crystal": 12}, "4 THz": {"by_the_defects": 9.4, "by_their_mass_alone": 0.0095, "by_their_bonds_alone": 9.3, "in_the_pure_crystal": 30}, "6 THz": {"by_the_defects": 20, "by_their_mass_alone": 0.016, "by_their_bonds_alone": 20, "in_the_pure_crystal": 29}}}, "lowest_resonance": "none up to 8 THz, below which over 90% of the pure crystal's heat is carried", "the_guest's_neighbours": [{"to": "3 Ga", "distance_Å": 2.03, "stretching_constant_eV_per_Å2": 2.3}, {"to": "1 Ga", "distance_Å": 2.05, "stretching_constant_eV_per_Å2": 1.7}], "N's_neighbours_in_the_pure_crystal": [{"to": "3 Ga", "distance_Å": 1.94, "stretching_constant_eV_per_Å2": 8.1}, {"to": "1 Ga", "distance_Å": 1.95, "stretching_constant_eV_per_Å2": 7.6}], "principal_stiffnesses_against_moving_that_atom_alone_eV_per_Å2": {"O": [10.9, 11.2, 11.2], "N in the pure crystal": [19.4, 19.7, 19.7]}}, "PBEsol": {"mean_conductivity_at_300_K_without_free_carriers_W_per_m_K": {"pure": 221, "1e17 per cm³": 221, "1e18 per cm³": 220, "1e19 per cm³": 215, "1e20 per cm³": 180, "1e21 per cm³": 107}, "defects_per_cm3_that_lower_it_by": {"a tenth": 4.4e+19, "half": 8.8e+20}, "with_1e20_defects_per_cm3": {"fall_at_300_K_percent": 18, "added_thermal_resistivity_at_300_K_m_K_per_kW": 1.0, "conductivity_at_300_K_with_part_of_the_scattering_W_per_m_K": {"the change of mass alone": 221, "the change of the bonds alone": 180}, "other_conductivities_W_per_m_K": {"across c, at 300 K": {"pure": 220, "with_defects": 181}, "along c, at 300 K": {"pure": 223, "with_defects": 180}, "at 200 K": {"pure": 367, "with_defects": 292}, "at 400 K": {"pure": 157, "with_defects": 132}, "at 600 K": {"pure": 97.0, "with_defects": 85.6}, "with boundaries that limit free paths to 20 nm, at 300 K": {"pure": 20.6, "with_defects": 18.6}, "with boundaries that limit free paths to 100 nm, at 300 K": {"pure": 58.6, "with_defects": 48.6}, "with boundaries that limit free paths to 1000 nm, at 300 K": {"pure": 138, "with_defects": 108}}, "below_which_half_of_the_heat_is_carried_by_relaxation_times_at_300_K": {"frequency_THz": {"pure": 3.4}, "free_path_nm": {"pure": 350}}, "mean_scattering_rates_of_phonons_at_300_K_per_ns": {"1 THz": {"by_the_defects": 0.0052, "by_their_mass_alone": 3.8e-05, "by_their_bonds_alone": 0.0051, "in_the_pure_crystal": 1.3}, "1.5 THz": {"by_the_defects": 0.03, "by_their_mass_alone": 0.00019, "by_their_bonds_alone": 0.03, "in_the_pure_crystal": 2.4}, "2 THz": {"by_the_defects": 0.11, "by_their_mass_alone": 0.0006, "by_their_bonds_alone": 0.11, "in_the_pure_crystal": 4.1}, "3 THz": {"by_the_defects": 1.1, "by_their_mass_alone": 0.003, "by_their_bonds_alone": 1.0, "in_the_pure_crystal": 13}, "4 THz": {"by_the_defects": 12, "by_their_mass_alone": 0.013, "by_their_bonds_alone": 12, "in_the_pure_crystal": 33}, "6 THz": {"by_the_defects": 16, "by_their_mass_alone": 0.016, "by_their_bonds_alone": 16, "in_the_pure_crystal": 29}}}, "lowest_resonance": "none up to 7.8 THz, below which over 90% of the pure crystal's heat is carried", "the_guest's_neighbours": [{"to": "3 Ga", "distance_Å": 2.03, "stretching_constant_eV_per_Å2": 2.6}, {"to": "1 Ga", "distance_Å": 2.04, "stretching_constant_eV_per_Å2": 2.2}], "N's_neighbours_in_the_pure_crystal": [{"to": "4 Ga", "distance_Å": 1.95, "stretching_constant_eV_per_Å2": 7.9}], "principal_stiffnesses_against_moving_that_atom_alone_eV_per_Å2": {"O": [10.3, 10.5, 10.5], "N in the pure crystal": [18.3, 18.5, 18.5]}}}, "agreement": "At 300 K, 1e20 of these defects per cm³ lower the mean conductivity by 18% in r²SCAN, 19% in HSE06 and 18% in PBEsol. So the methods agree closely on the added resistivity, whose largest value is 1.06 times the smallest. Beside that of the N that it replaces, the guest's mean stiffness is 43% lower in r²SCAN, 43% lower in HSE06 and 43% lower in PBEsol. In every method the change of the bonds alone scatters more than that of mass. None of them has a resonance in the range that was searched.", "structure": {"host": {"cell_in_Å": {"r²SCAN": {"a": 3.189, "c": 5.193}, "HSE06": {"a": 3.184, "c": 5.18}, "PBEsol": {"a": 3.181, "c": 5.182}}, "sites_in_r²SCAN": [["Ga", "2b", 0.3333, 0.6667, 0.0], ["N", "2b", 0.3333, 0.6667, 0.3768]], "starting_structure": "a calculated one from the Materials Project"}, "the_guest's_place_in_r²SCAN_as_fractions_of_the_cell": [0.333, 0.667, 0.376], "nearby_atoms_in_r²SCAN_in_Å_from_the_guest_with_x_along_a_and_y_in_the_plane_of_a_and_b": [["O", 0.0, 0.0, 0.0], ["Ga", 1.66, -0.96, 0.67], ["Ga", 0.0, 1.92, 0.67], ["Ga", -1.66, -0.96, 0.67], ["Ga", 0.0, 0.0, -2.05], ["N", 1.59, -0.92, 2.59], ["N", 1.6, -0.92, -2.58], ["N", 0.0, 1.83, 2.59], ["N", 0.0, 1.84, -2.58], ["N", -1.59, -0.92, 2.59], ["N", -1.59, -0.92, -2.58], ["N", -1.6, 2.75, 0.0], ["N", 1.58, -2.76, 0.0], ["N", 3.18, 0.01, 0.0], ["N", 1.59, 2.75, 0.0], ["N", -3.18, 0.01, 0.0], ["N", -1.58, -2.76, 0.0], ["Ga", 0.0, 0.0, 3.25]]}, "notes": {"on all the methods": ["These values are for this defect alone, spread at random, with no clusters or precipitates. The higher concentrations may be far more than the crystal can dissolve.", "A charged defect comes with free carriers or with other defects that balance its charge, and their own scattering is left out, as is any heat that carriers conduct. For a shallow dopant, the free carriers can scatter more than the dopant does.", "The charge's pull on the ions is included only within the supercell. In 16 tests in r²SCAN, carrying it on to 11 Å by Coulomb's law typically raised the added resistivity by about 10% (from −4 to +21%), so it's probably a little low here, unless other charges screen that pull. The rates at the lowest frequencies typically rose by half, and at most nearly threefold, while some others fell. In 56 more tests it moved the lowest resonance by over 10% in about a tenth, and at most by a factor of two.", "Spin–orbit coupling is left out.", "In r²SCAN, the added resistivity at 1e20 per cm³ changes by 1.3% without the finest mesh of wavevectors, by relaxation times, and by 6.3% if the second neighbours' own force constants come from the strain alone.", "The pure crystal's own force constants and scattering rates were calculated once beforehand, in 599 core-hours, which the runs below leave out.", "VASP prints its BRMIX warning once in a charged cell's first, rough run, since that starts from neutral atoms' density. That one is harmless."]}, "run_times": ["r²SCAN relaxation in VASP, 2 runs (72 to 192 atoms): 722 to 1,426 s each on 32 vCPUs (Intel Xeon).", "r²SCAN relaxation in VASP (72 atoms): 132 s on 16 vCPUs (AMD EPYC).", "r²SCAN force constants in VASP, 2 runs (72 atoms): 1,626 to 2,430 s each on 16 vCPUs (AMD EPYC, Intel Xeon).", "the change in the force constants, and the supercell's stability, 4 runs: 1 to 2 s each on 4 vCPUs (AMD EPYC).", "r²SCAN force constants in VASP, 3 runs (192 atoms): 2,488 to 3,415 s each on 32 vCPUs (AMD EPYC, Intel Xeon).", "the T-matrix, and the Boltzmann equation in phono3py, 3 runs: 229 to 258 s each on 16 vCPUs (AMD EPYC).", "the scattering's phase shifts, for any resonances, 3 runs: 66 to 93 s each on 16 vCPUs (AMD EPYC).", "HSE06 relaxation in VASP (72 atoms): 788 s on 32 vCPUs (Intel Xeon).", "HSE06 force constants in VASP, 3 runs (72 atoms): 1,275 to 1,922 s each on 32 vCPUs (AMD EPYC, Intel Xeon).", "PBEsol relaxation in VASP (72 atoms): 121 s on 16 vCPUs (Intel Xeon).", "PBEsol force constants in VASP (72 atoms): 1,154 s on 16 vCPUs (AMD EPYC)."]}